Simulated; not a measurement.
{"property": "adsorption energy", "adsorbate": "Zn(iPr)2", "adsorbate_name": "diisopropylzinc", "adsorbate_formula": "C6H14Zn", "surface": "α-cristobalite SiO₂(101) with 4.9 single silanols per nm²", "series": ["Adsorption of compounds of Zn on α-cristobalite SiO₂(101) with 4.9 single silanols per nm², changing the ligands", "Adsorption of Zn(iPr)2 on the metals, nitrides and oxides that meet in selective deposition, changing the surface"], "definition": "The energy of the slab with one adsorbate, less those of the relaxed clean slab and the free adsorbate, so that a negative one means binding. It has no zero-point, thermal or spin–orbit term.", "method": "Plane-wave PAW DFT, with a dipole correction and Gaussian smearing of 0.01 eV, extrapolated to none. r²SCAN+rVV10 relaxed the slabs at a cutoff of 570 eV with the Γ point. rev-vdW-DF2, RPBE-D3, HSE06-D3 and ωB97M-V are self-consistent single points on those structures, at 510 eV (570 for ωB97M-V). D3 is the dftd3 library's, with zero damping for RPBE and Becke–Johnson damping for HSE06. The free adsorbate is in a box, at Γ, relaxed from a conformer that the learned potential OrbMol chose. The DFT code's cutoffs are the middle of a smooth edge, and its single points have its search for lower electronic states. The slab's runs have no spin, and that with the adsorbate was tested for a magnetic state.", "slab": "The slab was cut from the bulk crystal, with two sheets of tetrahedra. Its lowest layers are held at the bulk's places, and their cut bonds are capped with H. Its top was annealed with the learned potential PET-MAD-S 1.6, and r²SCAN+rVV10 then chose among several forms. Its cell has 64 O, 32 Si and 16 H, and one adsorbate on one side, which is 0.61 per nm².", "search": "The learned potential PET-MAD with D3 and another learned potential proposed poses from 240 starts and 48 further moves. DFT took a few steps in 10 trials, and went on to relax 4. The search was for the whole molecule, and didn't look for its reactions, whose products may lie much lower. Starts were put in contact, so a barrier may lie between the gas and a structure here.", "known_errors": "Against 14 measured energies of small molecules on hydroxylated silica, r²SCAN+rVV10 failed our check. It missed them by 0.51 eV on average (95% of their mean), mostly binding too strongly, and changes between like cases by 0.30 eV (326%). The other methods' errors in the energies were 83% in rev-vdW-DF2, 78% in RPBE-D3, 101% in HSE06-D3 and 93% in ωB97M-V. All but one of those cases set a powder against the best site of a small patch of glass, which has deep hollows and strained Si. They leave out additions across a Si–O bond, by a rule made after the first results. On quartz, the one crystal, r²SCAN+rVV10's error was 5%. None of those adsorbates had Zn. In 76 adsorptions of molecules on silicon and, less often, its oxide and nitride, mostly weak ones, the mean differences from our values corrected to CCSD(T) were 8% (0.05 eV) for r²SCAN+rVV10, 10% for rev-vdW-DF2, 12% for ωB97M-V, 15% for RPBE-D3 and 17% for HSE06-D3. In 70 random cases, two searches that were at least as thorough as this one differed by over 0.05 eV in five (by up to 1.2 eV, or about 50%), and in a sixth only one of them found a minimum with the molecule whole. So a lower structure is missed in a few per cent or more. In 25 cases, 1.3 to 2 times the area moved the energy by 0.02 eV on average (1%), and 0.19 at most. In 27 cases on nine crystalline faces, a slab half as thick again moved it by 0.01 eV on average (1%) and 0.08 at most, but on rutile TiO₂(110) the thickness moved it by up to 0.3 eV (12%).", "adsorption_energy_eV": {"r²SCAN+rVV10": -0.75, "rev-vdW-DF2": -0.58, "RPBE-D3": -0.65, "HSE06-D3": -0.78, "ωB97M-V": -0.79}, "agreement": "The 5 functionals agree on the sign. They span 0.21 eV, or 28% of r²SCAN+rVV10's value.", "log10_of_the_desorption_rate_per_s": {"about": "Only an estimate, which takes the binding energy for the barrier. Its prefactor of 1e16 per second is assumed, and could be off by two or three powers of ten. Each 0.1 eV of error in the energy is about another, and r²SCAN+rVV10 mostly binds too strongly, so the true rate is probably higher, and may lie outside the range. A reaction may come first.", "150 °C": {"r²SCAN+rVV10": 7, "range_over_the_functionals": [7, 9]}, "300 °C": {"r²SCAN+rVV10": 9, "range_over_the_functionals": [9, 11]}}, "in_r²SCAN+rVV10": {"geometry": {"about": "A bond here is a distance within 0.4 Å of the sum of two covalent radii, or 0.3 Å with H.", "binding": "No atom of it is within bonding distance of the surface, and it has no ordinary hydrogen bond.", "pair_that_comes_nearest_to_a_bond_ang": {"adsorbate Zn to surface O": 3.0}, "height_of_its_lowest_Zn_over_the_outermost_O_ang": 1.29, "largest_move_in_the_slab_but_for_H_ang": {"O": 0.16}, "shortest_distance_to_its_periodic_images_ang": 5.49}, "parts_of_the_energy_eV": {"straining_the_slab": 0.06, "straining_the_adsorbate": 0.01, "between_its_periodic_images_without_the_slab": 0.0, "joining_the_two_in_those_shapes": -0.82}, "rVV10's_term_within_the_whole_eV": -0.45, "bader_charges_e": {"net_on_the_adsorbate's_atoms": 0.02}, "dipole_of_the_free_adsorbate_debye": 0.31, "shift_of_the_vacuum_level_on_adsorption_eV": -0.05, "structure": {"about": "In Å, from the slab's nearest atom, with z along the outward normal.", "cell_ang": [[12.857, 0.0, 0.0], [-2.052, 12.692, 0.0], [0.0, 0.0, 32.0]], "adsorbate": ["Zn 4.38 0.28 0.74", "C 1.74 -0.38 1.72", "C 2.46 0.59 0.77", "C 2.14 2.04 1.13", "H 0.66 -0.16 1.80", "H 2.12 -0.30 2.74", "H 1.85 -1.42 1.41", "H 2.12 0.40 -0.26", "H 2.48 2.28 2.14", "H 1.06 2.24 1.10", "H 2.62 2.75 0.45", "C 6.66 -1.49 0.95", "C 6.30 -0.01 0.82", "C 7.01 0.82 1.89", "H 7.74 -1.64 0.92", "H 6.22 -2.10 0.16", "H 6.31 -1.90 1.91", "H 6.68 0.34 -0.15", "H 6.70 0.53 2.90", "H 6.82 1.89 1.79", "H 8.10 0.67 1.84"], "nearest_atoms_of_the_slab": ["H 0.00 0.00 0.00", "O 9.06 0.04 -0.91", "O 0.89 2.06 -1.90", "H 6.18 3.07 -0.52", "O 2.05 -1.31 -2.32", "O 5.84 1.18 -2.58", "O 3.09 -2.86 -0.55", "O -0.71 0.39 -0.52", "O 4.65 -1.13 -1.89", "O 7.19 -1.01 -2.54", "H 0.67 -3.17 -0.49", "O 5.25 3.07 -0.81", "Si 5.73 -0.40 -2.85", "H 8.86 2.59 -0.37", "Si -0.36 1.04 -1.97", "H 9.97 -0.04 -0.58", "O 3.44 2.15 -2.52", "H 3.53 -3.69 -0.35", "Si 8.75 -0.63 -2.36", "O 8.41 3.42 -0.58", "Si 3.39 -2.15 -1.98", "Si 1.99 2.78 -2.84", "O 2.13 4.36 -2.52", "O 5.76 -4.48 -2.32", "Si 4.99 2.53 -2.33", "O -0.23 -3.24 -0.82", "O -0.11 -0.09 -3.10", "H 2.42 6.30 -0.52"]}}, "orbital_levels_from_the_vacuum_eV": {"about": "A thin slab's edges differ from a thick crystal's, and may be those of either face. An empty level within 1.2 eV of the vacuum is left out.", "r²SCAN+rVV10": {"clean_slab_over_the_whole_zone": {"highest_filled": -8.31, "lowest_empty": -1.59}, "free_adsorbate": {"highest_filled": -5.28}, "with_the_adsorbate_on_the_mesh": {"highest_filled": -5.27, "lowest_empty": -1.52, "shares_of_those_on_the_adsorbate": [0.99, 0.09]}}, "HSE06": {"clean_slab_over_the_whole_zone": {"highest_filled": -9.17, "lowest_empty": -1.4}, "free_adsorbate": {"highest_filled": -5.8}, "with_the_adsorbate_on_the_mesh": {"highest_filled": -5.76, "lowest_empty": -1.31, "shares_of_those_on_the_adsorbate": [0.99, 0.15]}}}, "runs_below": "They are those on the slab with its adsorbate, and any that ran out of memory. The references' had like inputs, and are left out with their warnings. The first steps were stopped after six on purpose, which the DFT code can call a failure.", "run_times": ["run in the DFT code that needed more memory, 3 runs: 38 to 127 s each on 8 vCPUs (AMD EPYC, Intel Xeon).", "relaxations with a learned potential, and not DFT (133 atoms): 49 s on one shared H100.", "search for poses with the learned potential PET-MAD-S 1.6.0 and D3 (133 atoms): 2,025 s on 16 vCPUs (AMD EPYC).", "r²SCAN+rVV10 first steps from several poses in the DFT code, 3 runs (133 atoms): 308 to 695 s each on 8 vCPUs (AMD EPYC).", "r²SCAN+rVV10 relaxation, 4 runs (133 atoms): 175 to 642 s each on 8 vCPUs (AMD EPYC, Intel Xeon).", "r²SCAN+rVV10 single point, 2 runs (133 atoms): 131 to 258 s each on 16 vCPUs (AMD EPYC, Intel Xeon).", "rev-vdW-DF2 and RPBE single points (133 atoms): 56 s on 8 vCPUs (Intel Xeon).", "HSE06 single point (133 atoms): 24 s on one H200.", "ωB97M-V single point (133 atoms): 23 s on one H200."]}